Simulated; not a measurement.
{"formula": "SrNi2V2O8", "space_group": "R-3", "property": "effective masses", "method": {"name": "r²SCAN+U without spin–orbit coupling or phonons, as the bare bands' conductivity masses, averaged over each edge's carriers at 300 K", "program": "The DFT code and BoltzTraP2 26.3.1"}, "notes": ["A carrier's mass is the harmonic mean over directions.", "The distance to the next band is the least at one k-point, among the states within 0.1 eV of the edge.", "The moments are held in their order, which a real crystal may have lost at 300 K. Another order, even of nearly the same energy, can halve or double a heavy mass.", "Values are capped at 50 mₑ. A heavier mass is only rough, and the interpolation's noise can make it far too light.", "These masses can depend strongly on the U, and with the same U two codes differed by a quarter in one of our tests. Real carriers in such a crystal may hop as small polarons, which are left out.", "Coordinates of k are in the reciprocal axes of the conventional cell.", "The remaining notes are on the crystal's structure and ground state.", "In our tests on oxides of divalent Mn or Ni, the gap in r²SCAN with a U was mostly too narrow, by up to 1.8 eV.", "r²SCAN+U can choose the wrong magnetic order, or give one to a crystal that really has none."], "caution": "Some of these results are doubtful; see the notes after them.", "structure": {"cell": {"a": 4.999, "c": 21.489}, "sites": [["Sr", "3a", 0, 0, 0], ["Ni", "6c", 0, 0, 0.1706], ["V", "6c", 0, 0, 0.4208], ["O", "6c", 0, 0, 0.3438], ["O", "18f", 0.0092, 0.3264, 0.1112]], "relaxed_in": "r²SCAN+U (U = 2.4 eV on Ni and 1 eV on V)", "starting_structure": "a calculated one from the Open Quantum Materials Database"}, "values": {"electron_mass_mₑ": 5.8, "electron_masses_by_direction_mₑ": {"in the ab plane": 4.2, "along c": 24}, "electron_density_of_states_mass_mₑ": 14, "effective_density_of_conduction_states_at_300_K_per_cm3": 1.3e+21, "conduction_bottom_at": "near k = (0.65, −0.29, 0.4)", "distance_to_the_next_conduction_band_of_its_spin_eV": 0.24, "hole_mass_mₑ": 3.5, "hole_masses_by_direction_mₑ": {"in the ab plane": 2.4, "along c": "over 50"}, "hole_density_of_states_mass_mₑ": 9.1, "effective_density_of_valence_states_at_300_K_per_cm3": 6.9e+20, "valence_top_at": "near k = (0.32, 0.33, 0.1)", "distance_to_the_next_valence_band_of_its_spin_eV": 0.23}, "ground_state": {"method": "r²SCAN+U", "program": "dft", "energy_above_hull_meV_per_atom": 27, "magnetic_order": "antiferromagnetic"}, "notes_on_the_results": {"notes": ["The conduction band comes within 0.02 eV of its bottom at a point near k = (0.32, 0.33, 0.1) too.", "Holes, whose edge lies at a point near k = (0.32, 0.33, 0.1): 2.38 mₑ in the ab plane and 120 along c, with a harmonic mean of 3.54. Their density-of-states mass, with all bands and valleys, is 9.10 mₑ. At the edge's own wavevector, the next band of its spin lies 0.43 eV lower. Among the states within 0.1 eV of the edge, that vertical distance falls to about 0.23 eV.", "The remaining notes are on the crystal's structure and ground state.", "The crystal lies 27 meV per atom above another structure of this formula, a measured one (COD 2002120) in space group I4_1cd."], "on_the_method": {"known_error": "We have no test on magnets or on bands as narrow as its electrons' and holes', whose masses depend strongly on the functional and the U, and whose real carriers often hop as small polarons."}}, "run_times": {"this_property": ["r²SCAN+U single point with band energies, 6 runs (13 atoms, 256 k-points, spin-polarised): from 7 s (bands at 2 k-points) to 52 s (bands at 320 k-points) on 16 vCPUs (AMD EPYC), summing to 2.7 min.", "BoltzTraP2, band interpolation and Boltzmann transport (13 atoms, 8 bands, 366 irreducible k-points): 8 s on 4 vCPUs (Intel Xeon).", "Together these used 44 vCPU-minutes."]}}